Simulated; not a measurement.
{"property": "adsorption energy", "adsorbate": "SiH2(NHtBu)2", "adsorbate_name": "bis(tert-butylamino)silane", "adsorbate_formula": "C8H22N2Si", "surface": "bare CoSi₂(111), ending in a Si–Co–Si trilayer", "series": ["Adsorption of the disubstituted silanes, SiH2X2, on bare CoSi₂(111), ending in a Si–Co–Si trilayer, changing the group X", "Adsorption of SiH2(NHtBu)2 on bare silicides and aluminides, changing the compound"], "definition": "The energy of the slab with one adsorbate, less those of the relaxed clean slab and the free adsorbate, so that a negative one means binding. It has no zero-point, thermal or spin–orbit term.", "method": "Plane-wave PAW DFT, with a dipole correction and Gaussian smearing of 0.2 eV, extrapolated to none. r²SCAN+rVV10 relaxed the slabs at a cutoff of 570 eV with a shifted 3×3 mesh. rev-vdW-DF2 and vdW-DF2 each relaxed the lowest structure and its references again, with no search of its own (so a looser form may be lower in it) and with the slab scaled to its own lattice, at 510 eV (570 for vdW-DF2). The free adsorbate is in a box, at Γ with 0.01 eV of smearing, relaxed from a conformer that the learned potential OrbMol chose. The DFT code's cutoffs are the middle of a smooth edge, and its single points have its search for lower electronic states. The slab's runs have no spin.", "slab": "The slab was cut from the bulk crystal, with 3 Si–Co–Si trilayers. The lowest is held at the bulk's places. Its cell has 54 Si and 27 Co, and one adsorbate on one side, which is 0.91 per nm².", "search": "The learned potential PET-MAD with D3 and another learned potential proposed poses from 240 starts and 48 further moves. DFT took a few steps in 12 trials, and went on to relax 7. The search was for the whole molecule, and didn't look for its reactions, whose products may lie much lower. Starts were put in contact, so a barrier may lie between the gas and a structure here.", "known_errors": "This sort of face wasn't checked against measurements. On others r²SCAN+rVV10 mostly bound small adsorbates too strongly, with mean errors of 23% for atoms, radicals and CO on bare metals, 31% for other molecules there and 41% on bare conducting compounds. Against the RPA on its own structures, on Cu, Ru, Mo and TiN, r²SCAN+rVV10 bound molecules more strongly by 0.42 eV on average (44%, in 38 cases), and atoms and radicals by 0.45 eV (12%, in 17). rev-vdW-DF2 did so by 21% and 13%. In 70 random cases, two searches that were at least as thorough as this one differed by over 0.05 eV in five (by up to 1.2 eV, or about 50%), and in a sixth only one of them found a minimum with the molecule whole. So a lower structure is missed in a few per cent or more. In 25 cases, 1.3 to 2 times the area moved the energy by 0.02 eV on average (1%), and 0.19 at most. On ten metallic faces two more held layers moved CO's and O's energies by 0.06 eV on average (2%), and by 0.13 at most.", "adsorption_energy_eV": {"r²SCAN+rVV10": -1.04, "rev-vdW-DF2": -0.92, "vdW-DF2": -0.71}, "agreement": "The 3 functionals agree on the sign. They span 0.33 eV, or 32% of r²SCAN+rVV10's value.", "lower_product_from_another_start": {"about": "So in r²SCAN+rVV10 the whole adsorbate is at best metastable. The barrier to this wasn't calculated and may be high, and other products may lie lower.", "binding": "It is split into C8H21N2Si (bonded to the surface's Co and Si) and H (bonded to the surface's Co and Si). Within the adsorbate 1 Si–H bond opened.", "energy_from_the_same_zero_eV": {"r²SCAN+rVV10": -2.86, "rev-vdW-DF2": -2.41, "vdW-DF2": -1.01}}, "log10_of_the_desorption_rate_per_s": {"about": "Only an estimate, which takes the binding energy for the barrier. Its prefactor of 1e16 per second is assumed, and could be off by two or three powers of ten. Each 0.1 eV of error in the energy is about another, and r²SCAN+rVV10 mostly binds too strongly, so the true rate is probably higher, and may lie outside the range. A reaction may come first.", "150 °C": {"r²SCAN+rVV10": 4, "range_over_the_functionals": [4, 8]}, "300 °C": {"r²SCAN+rVV10": 7, "range_over_the_functionals": [7, 10]}}, "in_r²SCAN+rVV10": {"geometry": {"about": "A bond here is a distance within 0.4 Å of the sum of two covalent radii, or 0.3 Å with H.", "binding": "1 of its N is bonded to 1 Si of the surface.", "bonds_to_the_surface": {"adsorbate N (which had bonds to 1 C, 1 H and 1 Si) to surface Si": {"ang": [2.11], "bond_index_ICOBI": [0.49]}}, "height_of_its_lowest_N_over_the_outermost_Si_ang": 2.28, "its_most_changed_bonds_free_and_adsorbed_ang": {"Si–N": [[1.712, 1.831], [1.72, 1.703]], "C–N": [[1.468, 1.545], [1.469, 1.485]], "N–H": [[1.01, 1.026], [1.011, 1.015]]}, "angles_free_and_adsorbed_deg": {"at its bonded N": [[112.3, 116.2, 129.6], [103.9, 106.0, 115.5]]}, "largest_move_in_the_slab_but_for_H_ang": {"Si": 0.17}, "shortest_distance_to_its_periodic_images_ang": 3.21}, "parts_of_the_energy_eV": {"straining_the_slab": 0.14, "straining_the_adsorbate": 0.51, "between_its_periodic_images_without_the_slab": -0.04, "joining_the_two_in_those_shapes": -1.65}, "rVV10's_term_within_the_whole_eV": -0.76, "bader_charges_e": {"net_on_the_adsorbate's_atoms": -0.04, "at_its_closest_bonds_before_and_after": {"adsorbate N (which had bonds to 1 C, 1 H and 1 Si)": [-1.55, -1.56], "surface Si": [0.41, 0.72]}}, "dipole_of_the_free_adsorbate_debye": 1.26, "work_function_clean_and_covered_eV": [5.33, 3.88], "other_relaxed_structures": [{"binding": "1 of its N is bonded to 1 Si of the surface.", "closest_bonds": ["adsorbate N (which had bonds to 1 C, 1 H and 1 Si) to surface Si, 2.10 Å"], "energy_from_the_same_zero_eV": -1.0}, {"binding": "Its H is near enough to the surface's Si for a long or partial bond.", "closest_bonds": ["adsorbate H (which had bonds to 1 Si) to surface Si, 1.74 Å"], "energy_from_the_same_zero_eV": -0.95}], "structure": {"about": "In Å, from the slab's nearest atom, with z along the outward normal.", "cell_ang": [[11.259, 0.0, 0.0], [-5.629, 9.75, 0.0], [0.0, 0.0, 32.0]], "adsorbate": ["Si 1.70 -0.74 2.61", "H 1.59 -1.56 3.84", "H 2.13 -1.65 1.53", "C -2.25 0.51 2.81", "C -0.76 0.64 3.08", "C -0.50 0.18 4.52", "C -0.30 2.08 2.91", "N 0.01 -0.27 2.10", "H -2.81 1.05 3.57", "H -2.50 0.94 1.84", "H -2.58 -0.53 2.82", "H 0.54 0.31 4.81", "H -1.11 0.78 5.19", "H -0.77 -0.87 4.66", "H -0.94 2.73 3.51", "H -0.39 2.40 1.87", "H 0.73 2.21 3.23", "H -0.50 -1.16 2.07", "C 3.34 0.58 5.30", "C 3.82 0.68 3.85", "C 4.80 -0.45 3.55", "C 4.50 2.03 3.63", "N 2.64 0.63 2.95", "H 2.66 1.41 5.54", "H 2.82 -0.36 5.49", "H 4.19 0.64 5.98", "H 4.33 -1.43 3.68", "H 5.15 -0.38 2.52", "H 5.67 -0.41 4.21", "H 3.81 2.85 3.81", "H 4.86 2.10 2.60", "H 5.36 2.14 4.30", "H 2.75 1.26 2.15"], "nearest_atoms_of_the_slab": ["Si 0.00 0.00 0.00", "Si 1.87 -3.27 -0.25", "Si -3.78 -0.02 -0.26", "Si -1.88 3.25 -0.24", "Co -1.86 1.06 -0.88", "Si 3.76 -0.02 -0.25", "Co 3.76 -2.19 -0.91", "Si 5.62 3.23 -0.17", "Co 1.86 1.05 -0.82", "Co -0.01 -2.16 -0.85", "Si 1.88 3.23 -0.17", "Si 1.87 -1.10 -1.60", "Co 0.01 4.32 -0.84", "Si -1.87 -3.27 -0.16", "Si 0.02 2.15 -1.60", "Co 5.63 1.08 -0.84", "Si -3.75 2.15 -1.64"]}}, "as_the_other_functionals_relaxed_it": {"rev-vdW-DF2": {"lattice_longer_by_percent": 0.8, "bond_from_its_N_to_Si_ang": 2.19}, "vdW-DF2": {"lattice_longer_by_percent": 3.1, "binding": "No atom of it is within bonding distance of the surface, and it has no ordinary hydrogen bond.", "distance_from_its_H_to_Si_ang": 2.98}}, "orbital_levels_from_the_vacuum_eV": {"about": "An empty level within 1.2 eV of the vacuum is left out.", "r²SCAN+rVV10": {"free_adsorbate": {"highest_filled": -5.37}}}, "runs_below": "They are those on the slab with its adsorbate, and any that ran out of memory. The references' had like inputs, and are left out with their warnings. The first steps were stopped after six on purpose, which the DFT code can call a failure.", "run_times": ["relaxations with a learned potential, and not DFT (114 atoms): 41 s on one shared H100.", "search for poses with the learned potential PET-MAD-S 1.6.0 and D3 (114 atoms): 2,091 s on 16 vCPUs (AMD EPYC).", "r²SCAN+rVV10 first steps from several poses in the DFT code, 4 runs (114 atoms): 831 to 3,981 s each on 8 vCPUs (AMD EPYC, Intel Xeon).", "r²SCAN+rVV10 relaxation, 7 runs (114 atoms): 918 to 3,178 s each on 8 vCPUs (AMD EPYC, Intel Xeon).", "run in the DFT code that needed more memory: 1,604 s on 8 vCPUs (Intel Xeon).", "r²SCAN+rVV10 single point (114 atoms): 1,063 s on 16 vCPUs (Intel Xeon).", "r²SCAN+rVV10 single point, 3 runs (114 atoms): 297 to 1,082 s each on 8 vCPUs (AMD EPYC, Intel Xeon).", "rev-vdW-DF2 relaxation, 2 runs (114 atoms): 932 to 1,133 s each on 8 vCPUs (AMD EPYC).", "rev-vdW-DF2 single point, 2 runs (114 atoms): 112 to 406 s each on 8 vCPUs (AMD EPYC, Intel Xeon).", "vdW-DF2 relaxation, 2 runs (114 atoms): 821 to 2,011 s each on 8 vCPUs (AMD EPYC, Intel Xeon).", "vdW-DF2 single point, 2 runs (114 atoms): 123 to 388 s each on 8 vCPUs (AMD EPYC, Intel Xeon)."]}